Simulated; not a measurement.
{"formula": "HgGa2Te4", "space_group": "I-4", "property": "infrared spectrum", "method": {"name": "r²SCAN+rVV10, from the harmonic vibrations at Γ and the Born charges, with the response to a field in r²SCAN", "program": "dft", "known_error": "In our tests of r²SCAN on 200 measured infrared and Raman lines of 41 crystals, half of the frequencies were within 1.6% and nine in ten within 7%, soft ones worst, but no intensity was compared with a measurement."}, "notes": ["By symmetry, the optical modes are 3A, seen in Raman spectra alone; and 5B + 5E, seen in both Raman and infrared spectra.", "Only a few kinds of bond are examined in naming a mode's motion, so it may also stretch others.", "The lines are at their harmonic, transverse frequencies. Stability away from Γ wasn't calculated. Intensities are areas, averaged over directions and for a mole of the formula as it's written. A relative one has the largest as 100, and is null where symmetry forbids the line. Brackets give the direction of the field that is absorbed. Only the main shares of the kinetic energy are given.", "The values leave out spin–orbit coupling.", "The remaining notes are on the crystal's structure and ground state.", "Without spin–orbit coupling, a narrow gap in r²SCAN+rVV10 of a compound of Sb, Te, Hg or Tl can be too wide as well as too narrow.", "With spin–orbit coupling a gap in r²SCAN+rVV10 is usually too narrow, so it needn't be nearer the real one than the gap without."], "caution": "Some of these results are doubtful; see the notes after them.", "structure": {"cell": {"a": 6.147, "c": 11.787}, "sites": [["Hg", "2a", 0, 0, 0], ["Ga", "2b", 0, 0, 0.5], ["Ga", "2c", 0, 0.5, 0.25], ["Te", "8g", 0.2223, 0.2491, 0.6392]], "relaxed_in": "r²SCAN+rVV10", "starting_structure": "a calculated one from the Materials Project"}, "values": {"infrared_active_lines": 10, "strongest_line_cm-1": 194, "its_intensity_km_per_mol": 281, "total_intensity_km_per_mol": 1057, "highest_polar_longitudinal_frequency_cm-1": 225, "lines": [{"frequency_cm-1": 42, "symmetry": "E (⊥ c)", "relative_intensity": 8, "raman_active": true, "kinetic_energy": "Hg 46%, Te 45%"}, {"frequency_cm-1": 49, "symmetry": "B (∥ c)", "relative_intensity": 1, "raman_active": true, "kinetic_energy": "Hg 54%, Te 30%, Ga 16%"}, {"frequency_cm-1": 73, "symmetry": "E (⊥ c)", "relative_intensity": 0, "raman_active": true, "kinetic_energy": "Te 65%, Ga 32%"}, {"frequency_cm-1": 92, "symmetry": "B (∥ c)", "relative_intensity": 5, "raman_active": true, "kinetic_energy": "Te 75%, Ga 25%"}, {"frequency_cm-1": 104, "symmetry": "A", "relative_intensity": null, "raman_active": true, "kinetic_energy": "Te 100%"}, {"frequency_cm-1": 122, "symmetry": "E (⊥ c)", "relative_intensity": 48, "raman_active": true, "kinetic_energy": "Te 71%, Hg 27%"}, {"frequency_cm-1": 130, "symmetry": "A", "relative_intensity": null, "raman_active": true, "kinetic_energy": "Te 100%"}, {"frequency_cm-1": 138, "symmetry": "B (∥ c)", "relative_intensity": 34, "raman_active": true, "kinetic_energy": "Te 72%, Hg 22%"}, {"frequency_cm-1": 141, "symmetry": "A", "relative_intensity": null, "raman_active": true, "kinetic_energy": "Te 100%"}, {"frequency_cm-1": 174, "symmetry": "B (∥ c)", "relative_intensity": 57, "raman_active": true, "kinetic_energy": "Ga 64%, Te 35%", "motion": "stretches Ga–Te"}, {"frequency_cm-1": 194, "symmetry": "E (⊥ c)", "relative_intensity": 100, "raman_active": true, "kinetic_energy": "Ga 65%, Te 35%", "motion": "stretches Ga–Te"}, {"frequency_cm-1": 207, "symmetry": "E (⊥ c)", "relative_intensity": 93, "raman_active": true, "kinetic_energy": "Ga 76%, Te 24%", "motion": "stretches Ga–Te"}, {"frequency_cm-1": 219, "symmetry": "B (∥ c)", "relative_intensity": 30, "raman_active": true, "kinetic_energy": "Ga 72%, Te 28%", "motion": "stretches Ga–Te"}]}, "ground_state": {"method": "r²SCAN+rVV10", "program": "dft", "energy_above_hull_meV_per_atom": 0, "magnetic_order": "none"}, "notes_on_the_results": {"notes": ["The second strongest line, at 207 cm⁻¹, is 93% as strong as the strongest, so a small error could make them change places.", "The Born charges, as means over directions and each element's atoms, are 2.68 for Hg, 2.56 for Ga and −1.95 for Te. A line's dipole needn't follow from the mean Born charges, since their principal values run from −2.49 to −1.03 for Te."]}, "run_times": {"this_property": ["r²SCAN+rVV10 finite-difference Γ-point phonons with their ground state (7 atoms, 5×5×5 k-mesh): 6 s on one H100 GPU.", "r²SCAN DFPT permittivity and Born charges with their ground state (7 atoms, 5×5×5 k-mesh, 7×7×7 k-mesh for the density and further k-points of its own for the field's response): 52 s on 16 vCPUs (AMD EPYC).", "Together these used 14 vCPU-minutes and 6 s of an H100."]}}